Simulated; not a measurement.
{"formula": "Ba3Sc2Ge4O14", "space_group": "C2", "property": "second-order optical susceptibility", "method": {"name": "r²SCAN perturbation theory to third order, for the electrons at low frequency with the ions held", "program": "The DFT code, with our own scripts for the figures over directions", "known_error": "In our tests on 17 crystals with gaps over 1.5 eV in r²SCAN, a main entry was typically 15% from the one measured with infrared light and at worst 3 times it, in NaNO₂, and small entries were far rougher."}, "notes": ["The response has local fields but no excitons, and keeps r²SCAN's own gap, which is about 3.7 eV on its k-mesh, though a mesh can miss the band edges.", "d is half of χ⁽²⁾, in Voigt's notation with x along a, y along b and z normal to both. Symmetry, and Kleinman's at low frequency, gives the entries that aren't listed, and all change sign in the inverted crystal.", "A powder's d is Kurtz and Perry's root mean square over orientations, which ignores phase matching. The largest d is a size, without its sign.", "Miller's ratio is the powder's d over the cube of the mean linear susceptibility.", "The remaining notes are on the crystal's structure and ground state.", "The gap in r²SCAN is typically 20 to 30% too narrow, by our tests."], "structure": {"cell": {"a": 15.1, "b": 8.331, "c": 5.438, "beta": 91.66}, "sites": [["Ba", "2a", 0, 0, 0], ["Ba", "4c", 0.209, 0.6665, 0.9862], ["Sc", "2a", 0, 0.4537, 0], ["Sc", "2b", 0, 0.6641, 0.5], ["Ge", "4c", 0.1258, 0.3338, 0.4705], ["Ge", "4c", 0.1683, 0.9588, 0.5112], ["O", "4c", 0.0612, 0.2683, 0.224], ["O", "4c", 0.0673, 0.6162, 0.199], ["O", "4c", 0.0881, 0.8417, 0.6478], ["O", "4c", 0.0917, 0.4733, 0.687], ["O", "4c", 0.1575, 0.156, 0.6421], ["O", "4c", 0.1746, 0.9543, 0.1981], ["O", "4c", 0.2288, 0.3985, 0.3406]], "relaxed_in": "r²SCAN", "starting_structure": "a guess, made by putting other elements into another crystal's structure, and relaxing or resizing it with learned potentials"}, "values": {"powder_d_pm_per_V": 1.26, "largest_d_with_pump_and_harmonic_polarised_alike_pm_per_V": 1.81, "light_polarised_for_that_d": "at θ = 57° from z and φ = 143° from x", "d_pm_per_V": {"d22": 1.6, "d14": 1.19, "d16": -0.81, "d23": -0.34}, "refractive_indices_for_light_polarised": {"at θ = 66° from z and φ = 0° from x": 1.829, "along b": 1.829, "at θ = 24° from z and φ = 180° from x": 1.866}, "miller_ratio_pm_per_V": 0.093}, "ground_state": {"method": "r²SCAN", "program": "dft", "energy_above_hull_meV_per_atom": 1, "magnetic_order": "none"}, "run_times": {"this_property": ["r²SCAN DFPT Raman tensors and χ⁽²⁾ with their ground state (23 atoms, 12 k-points, 36-point k-mesh for the density and further k-points of its own for the field's response): 3.0 min on 16 vCPUs (Intel Xeon)."]}}